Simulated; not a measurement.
{"material": "amorphous Si₇₇B₂₃ oxynitride with 23% N", "family": "silicate glasses and oxynitrides", "design": {"base": "Si", "second": "B", "second_percent": 23, "third": null, "third_percent": 0, "fourth": null, "fourth_percent": 0, "nitrogen": 23}, "nominal_atomic_percent": {"B": 8.55, "N": 14.45, "O": 48.38, "Si": 28.62}, "method": "One cell of this glass, which learned potentials quenched from the melt and DFT then relaxed. One cell's values scatter about the glass's. Springs kept the hot anions from pairing. So fast a quench leaves more disorder than a real glass has, and the composition may really crystallise or unmix. VASP then calculated the cells in r²SCAN+rVV10 at one k-point, without spin. A cell counts as relaxed if no force is over 0.15 eV/Å. A learned potential proposes how the ions follow a strain or a field, and directions in which it slides are pinned. That can leave one cell's modulus a fifth too high. The moduli are Voigt's averages, an upper bound. Neighbours are counted within 1.32 times the cation's usual distance to its three nearest anions, and their means are over the cations. The mean bond length averages each kind of bond's median. The formation energy is from the elements' crystals and molecules, whose runs had their own cutoff and k-meshes, with no correction. The electrons' responses are plain r²SCAN's. The spectrum is of independent electrons on a finer mesh, with the empty bands raised by HSE06's shift. Tauc's line is fitted where α is 30,000 to 200,000 per cm, and no gap is given where it ends well below the cells' lowest transitions. The index is at 633 nm, from ε∞ in a finite field, with that spectrum's dispersion.", "check_against_measurements": {"summary": "Against measurements on dense films and bulk glasses of oxides and oxynitrides, this method's mean error, and its root-mean-square error in a change, were: density 1% low and 5% (45 cases); Young's modulus 18% low and 21% (29 cases); index 1% high and 3% (34 cases); dielectric constant κ 3% low and 37% (76 cases); Tauc gap 13% low and 23% (31 cases, and 1 with no value). Over amorphous materials of all sorts, they were 1% high and 2% for 50 bond lengths, and 1% high and 13% for 53 coordination numbers. No formation energy or thermal conductivity was compared.", "properties": {"density": {"bar": "met", "least_change_taken_as_resolved": "12%"}, "Young's modulus": {"bar": "missed, with an error in a change of 21% (23% among films), against a bar of 11% and 64% for predicting no change", "least_change_taken_as_resolved": "26%"}, "refractive index": {"bar": "missed, with an error in a change of 4.1% among films, against a bar of 3.5% and 19% for predicting no change", "least_change_taken_as_resolved": "7%"}, "dielectric constant κ": {"bar": "missed, with an error in a change of 37% (45% among films), against a bar of 15% and 90% for predicting no change", "least_change_taken_as_resolved": "57%"}, "Tauc gap": {"bar": "missed, with an error in a change of 23%, against a bar of 9% and 39% for predicting no change", "least_change_taken_as_resolved": "26%"}, "mean bond length": {"bar": "missed, with an error in a change of 2.7% among films, against a bar of 2% and 22% for predicting no change", "least_change_taken_as_resolved": "4%"}, "mean coordination number": {"bar": "missed, with an error in a change of 13% (15% among films), against a bar of 10% and 69% for predicting no change", "least_change_taken_as_resolved": "17%"}}}, "caution": "Some of these results are doubtful; see the notes after them.", "atoms_in_the_cell": {"B": 9, "N": 15, "O": 49, "Si": 29}, "density_g_per_cm3": 2.386, "youngs_modulus_gpa": 98.892, "mean_coordination": 3.737, "mean_bond_length_angstrom": 1.609, "formation_energy_ev_per_atom": -2.349, "static_dielectric_constant": 4.782, "refractive_index": 1.604, "tauc_gap_ev": 5.884, "bulk_modulus_gpa": 59.468, "shear_modulus_gpa": 40.435, "electronic_dielectric_constant": 2.53, "hse06_gap_between_levels_at_gamma_ev": 4.766, "failures": [], "structure_from_the_learned_potential": {"cubic_cell_side_angstrom": 10.96, "positions_angstrom": {"B": [[3.363, 3.008, 4.606], [5.555, 4.498, 0.546], [1.936, 5.059, 10.382], [10.643, 5.854, 0.567], [3.621, 6.828, 9.66], [0.789, 6.44, 2.816], [6.066, 7.933, 6.733], [5.394, 6.714, 3.997], [3.61, 3.631, 10.014]], "N": [[2.471, 3.889, 10.943], [2.856, 2.7, 5.954], [3.024, 5.941, 5.831], [4.678, 0.151, 2.452], [0.233, 1.846, 7.081], [4.983, 4.032, 10.221], [10.162, 3.493, 9.063], [0.037, 6.285, 1.791], [4.618, 2.647, 3.961], [1.556, 6.477, 3.919], [4.899, 4.143, 7.241], [1.48, 10.479, 7.296], [5.166, 5.314, 4.406], [4.919, 6.535, 9.155], [10.772, 10.449, 4.974]], "O": [[6.998, 5.4, 8.666], [2.499, 8.682, 5.386], [10.168, 6.268, 8.246], [3.69, 9.232, 7.639], [3.213, 3.108, 8.821], [7.193, 1.545, 9.509], [5.013, 9.158, 0.601], [7.435, 7.448, 10.275], [6.662, 7.139, 3.8], [1.253, 1.837, 9.819], [0.539, 5.452, 10.468], [3.264, 10.552, 9.882], [5.458, 6.741, 6.475], [4.192, 1.109, 7.684], [6.705, 5.276, 0.546], [8.048, 10.106, 5.148], [10.781, 0.493, 2.428], [10.273, 8.775, 8.921], [5.55, 10.335, 8.985], [9.117, 8.378, 3.814], [6.911, 8.006, 7.808], [7.0, 3.964, 3.243], [2.6, 9.76, 1.258], [4.905, 4.304, 1.738], [9.869, 8.134, 6.291], [9.363, 5.706, 10.863], [2.571, 1.458, 1.214], [6.984, 0.396, 7.134], [8.227, 7.133, 1.771], [0.704, 1.936, 4.487], [5.89, 9.01, 5.967], [3.15, 7.925, 10.303], [9.628, 10.552, 7.136], [6.706, 0.136, 0.616], [6.902, 9.348, 2.49], [2.608, 3.949, 3.911], [1.295, 7.751, 7.489], [8.083, 10.101, 9.248], [0.7, 4.288, 5.683], [9.215, 2.63, 2.714], [9.11, 1.14, 0.561], [7.178, 2.7, 0.977], [2.674, 5.811, 9.545], [2.161, 0.079, 3.484], [5.53, 0.317, 5.051], [4.279, 7.522, 3.85], [6.919, 1.383, 3.214], [0.266, 2.753, 1.122], [10.182, 0.65, 9.286]], "Si": [[4.036, 10.617, 8.445], [3.838, 2.678, 7.379], [1.626, 2.411, 0.307], [6.925, 0.132, 8.715], [7.741, 8.067, 3.013], [9.593, 10.235, 8.725], [4.643, 5.403, 6.042], [6.652, 10.445, 5.844], [2.984, 0.144, 2.098], [7.572, 1.378, 0.114], [5.839, 10.154, 1.571], [5.373, 4.077, 3.304], [7.85, 6.38, 0.436], [1.061, 2.682, 5.891], [10.189, 5.05, 9.284], [2.913, 7.304, 4.733], [0.61, 0.437, 3.843], [5.439, 4.867, 8.753], [5.377, 1.124, 3.686], [2.19, 9.061, 6.963], [10.645, 7.756, 7.691], [1.891, 5.058, 4.902], [6.576, 6.982, 8.996], [9.475, 9.304, 5.158], [10.924, 2.03, 8.803], [10.101, 1.74, 1.681], [7.625, 2.675, 2.557], [3.516, 9.351, 10.944], [0.146, 0.129, 6.605]]}}, "structure_relaxed_by_dft": {"cubic_cell_side_angstrom": 10.987, "positions_angstrom": {"B": [[3.367, 3.015, 4.623], [5.573, 4.515, 0.549], [1.958, 5.065, 10.407], [10.678, 5.855, 0.571], [3.639, 6.84, 9.686], [0.785, 6.45, 2.822], [6.076, 7.954, 6.75], [5.406, 6.72, 4.007], [3.627, 3.622, 10.05]], "N": [[2.482, 3.895, 10.97], [2.863, 2.707, 5.976], [3.024, 5.951, 5.842], [4.696, 0.156, 2.457], [0.242, 1.845, 7.107], [4.998, 4.035, 10.256], [10.167, 3.497, 9.091], [0.037, 6.278, 1.792], [4.624, 2.655, 3.972], [1.543, 6.494, 3.943], [4.892, 4.156, 7.269], [1.515, 10.512, 7.281], [5.185, 5.324, 4.436], [4.941, 6.541, 9.191], [10.806, 10.479, 4.984]], "O": [[7.013, 5.405, 8.679], [2.517, 8.693, 5.398], [10.204, 6.292, 8.284], [3.702, 9.24, 7.667], [3.228, 3.096, 8.853], [7.196, 1.54, 9.536], [5.033, 9.187, 0.601], [7.477, 7.45, 10.294], [6.671, 7.161, 3.809], [1.241, 1.841, 9.85], [0.546, 5.458, 10.488], [3.275, 10.566, 9.903], [5.44, 6.782, 6.484], [4.205, 1.104, 7.706], [6.741, 5.275, 0.539], [8.081, 10.141, 5.177], [10.78, 0.52, 2.442], [10.306, 8.805, 8.939], [5.562, 10.358, 9.004], [9.125, 8.401, 3.838], [6.932, 8.007, 7.825], [7.001, 3.983, 3.244], [2.621, 9.782, 1.264], [4.915, 4.361, 1.748], [9.903, 8.158, 6.312], [9.39, 5.707, 10.892], [2.592, 1.455, 1.193], [7.004, 0.393, 7.157], [8.24, 7.147, 1.778], [0.702, 1.942, 4.511], [5.916, 9.046, 5.995], [3.17, 7.934, 10.342], [9.677, 10.573, 7.151], [6.734, 0.134, 0.62], [6.922, 9.369, 2.496], [2.61, 3.965, 3.934], [1.304, 7.778, 7.514], [8.106, 10.122, 9.26], [0.703, 4.292, 5.714], [9.224, 2.675, 2.693], [9.129, 1.185, 0.547], [7.162, 2.71, 0.976], [2.692, 5.82, 9.562], [2.156, 0.108, 3.472], [5.56, 0.326, 5.061], [4.278, 7.516, 3.849], [6.938, 1.4, 3.221], [0.279, 2.766, 1.132], [10.203, 0.654, 9.304]], "Si": [[4.044, 10.635, 8.462], [3.844, 2.677, 7.403], [1.636, 2.421, 0.306], [6.941, 0.126, 8.738], [7.756, 8.082, 3.025], [9.62, 10.264, 8.744], [4.647, 5.426, 6.068], [6.677, 10.479, 5.857], [3.0, 0.149, 2.096], [7.579, 1.392, 0.117], [5.86, 10.182, 1.579], [5.371, 4.1, 3.316], [7.877, 6.386, 0.442], [1.066, 2.687, 5.914], [10.225, 5.058, 9.307], [2.908, 7.307, 4.736], [0.605, 0.451, 3.846], [5.453, 4.867, 8.784], [5.394, 1.135, 3.696], [2.208, 9.078, 6.973], [10.679, 7.778, 7.714], [1.882, 5.074, 4.923], [6.596, 6.991, 9.023], [9.508, 9.331, 5.175], [10.942, 2.043, 8.83], [10.119, 1.771, 1.68], [7.63, 2.698, 2.556], [3.531, 9.367, 10.973], [0.165, 0.134, 6.618]]}}, "notes_on_the_results": {"known_limit": "Over the 6 cells of amorphous Si₇₇B₂₃ oxynitride with 23% N, 9 of the 51 B atoms have only two neighbours. The learned potential's fast quench often leaves such atoms, so boron's coordination here, and the properties that depend on it, needn't be a real glass's."}, "run_times": ["melt and quench on the learned potential PET-MAD-S 1.6 (with VASP's single points, to correct its pressure), 6 runs (97 to 102 atoms): 4,523 to 4,774 s each on 4 vCPUs (AMD EPYC).", "r²SCAN+rVV10 relaxation in VASP, 6 runs (97 to 102 atoms): 222 to 497 s each on 16 vCPUs (AMD EPYC, Intel Xeon).", "r²SCAN response to a field in VASP, 4 runs (97 to 102 atoms): 693 to 1,506 s each on 16 vCPUs (AMD EPYC, Intel Xeon).", "r²SCAN response to a field in VASP (again, by damped steps, as the Born charges had missed their sum rule), 2 runs (97 atoms): 1,088 to 1,661 s each on 16 vCPUs (AMD EPYC).", "r²SCAN+rVV10 force constants in VASP, 4 runs (97 to 102 atoms): 380 to 888 s each on 16 vCPUs (AMD EPYC, Intel Xeon).", "r²SCAN+rVV10 elastic constants in VASP, 6 runs (97 to 102 atoms): 643 to 1,521 s each on 16 vCPUs (AMD EPYC).", "HSE06 levels in VASP, 4 runs (97 to 102 atoms): 83 to 220 s each on 16 vCPUs (AMD EPYC, Intel Xeon).", "r²SCAN optical spectrum in VASP, 4 runs (97 to 102 atoms): 350 to 550 s each on 16 vCPUs (AMD EPYC, Intel Xeon)."]}